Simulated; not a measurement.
{"formula": "Pt3Sn2Sb", "space_group": "Cmcm", "property": "orbital make-up of the electronic states", "method": {"name": "r²SCAN, with Löwdin's projections of the states", "program": "our DFT code", "known_error": "In our tests on 61 crystals, our DFT code and VASP agreed within 0.05 eV on a centre and 1 point on a share nine times in ten, but another choice of orbitals often changes a share by 10 to 60% of itself, and typically moves a centre by 0.1 eV, or by 0.3 for an early metal's d and 0.7 for a metal's p."}, "notes": ["Our DFT code projects the states on free atoms' orbitals, made orthogonal by Löwdin's method, and our own script averages over energy, so counts and shares are approximate.", "A shell's centre is the mean energy of the middle 80% of its filled states, over all its element's atoms, and its marks are the means around their 10% and 90% points. Its count includes its share of the bonds, so a formally empty shell has one too.", "Energies are from the Fermi level, and states are counted down to −12 eV, or −17 for Sn 5s, Sn 5p, Sb 5s and Sb 5p. A shell may have gaps between its marks, so its centre is a mean and needn't be a level. Weight in a distant band can pull a mark far out, and the centre too.", "Densities of states are of both spins, and are converged to about 5%, except beside narrow peaks and in dips. Those at the Fermi level are averaged over about 0.1 eV, so beside a steep edge they take in its tail.", "The rest of the states lies in shells that aren't named, such as most elements' outer s, or in no orbital, as between the atoms. Most metals' empty p shells aren't projected on, so their neighbours' counts and shares take in part of that weight.", "These states are calculated without spin–orbit coupling, which would split Pt 5d, Sb 5p and Sn 5p."], "values": {"filled_shells": {"Pt 5d": {"electrons_per_atom": 9.0, "centre_eV": -3.94, "lower_mark_eV": -6.1, "upper_mark_eV": -2.1}, "Sn 5s": {"electrons_per_atom": 1.5, "centre_eV": -7.85, "lower_mark_eV": -9.9, "upper_mark_eV": -2.3}, "Sn 5p": {"electrons_per_atom": 2.5, "centre_eV": -3.96, "lower_mark_eV": -7.5, "upper_mark_eV": -0.8}, "Sb 5s": {"electrons_per_atom": 1.7, "centre_eV": -10.02, "lower_mark_eV": -11.8, "upper_mark_eV": -3.0}, "Sb 5p": {"electrons_per_atom": 3.2, "centre_eV": -4.3, "lower_mark_eV": -7.1, "upper_mark_eV": -0.9}}, "states_at_the_fermi_level_per_eV_per_atom": 0.39, "mean_states_per_eV_per_atom_in_ranges_from_the_fermi_level": {"−1.5 to 0 eV": 0.38, "−0.3 to 0 eV": 0.33, "0 to 0.3 eV": 0.43, "0 to 1.5 eV": 0.38}, "shares_at_the_fermi_level_percent": {"Pt 5d": 34, "Sn 5p": 31, "Sb 5p": 15, "Sn 5s": 8, "Sb 5s": 3, "the rest": 8}, "states_at_the_fermi_level_per_eV_per_atom_of_its_element": {"Pt 5d": 0.27, "Sn 5s": 0.094, "Sn 5p": 0.36, "Sb 5s": 0.072, "Sb 5p": 0.36}}, "structure": {"cell": {"a": 12.417, "b": 7.212, "c": 5.478}, "sites": [["Pt", "4a", 0, 0, 0], ["Pt", "8e", 0.3343, 0, 0], ["Sn", "8g", 0.1686, 0.166, 0.25], ["Sb", "4c", 0, 0.672, 0.25]], "relaxed_in": "r²SCAN", "starting_structure": "a calculated one from the Alexandria database"}, "ground_state": {"method": "r²SCAN", "program": "our DFT code", "energy_above_hull_meV_per_atom": 1, "magnetic_order": "none"}, "notes_on_the_results": {"notes": ["Within 1.5 eV of the Fermi level the density of states, per eV and atom and averaged over about 0.1 eV, is highest (0.44) at +0.15 eV. Within 1.5 eV of the Fermi level it is lowest (0.28) at +1.35 eV."]}, "run_times": {"this_property": ["Our DFT code, r²SCAN single point with density of states (12 atoms, 252 k-points, 1,452-point k-mesh for the density of states): 41 s on 16 vCPUs (AMD EPYC)."]}}